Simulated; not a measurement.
{"formula": "FeRh4Zn2Ge", "space_group": "P4/mmm", "property": "magnetocrystalline anisotropy and orbital moments", "method": {"name": "r²SCAN with spin–orbit coupling, in the projected form, by second variation, summed by tetrahedra", "program": "dft", "known_error": "On 20 ferromagnetic metals in our tests, given their measured structures and orders, it had the measured easy direction for 16 and the anisotropy constant within a factor of two for 10, but another order can reverse its sign. r²SCAN has no unique form for spins that can tilt. On 60 random magnets with small cells, in the DFT code but with smearing, older PAW data and coarser k-meshes, the spin–orbit part in its multicollinear form, which we trust less, differed from the projected form's by a median of 21%, and had the other sign for 6. In the projected form, second variation came within 10% of self-consistent runs for 56 of the 58 of those that had both."}, "notes": ["The anisotropy is for 0 K, and includes the dipolar energy. We haven't tested the orbital moments against measurements.", "The remaining notes are on the crystal's structure and ground state.", "r²SCAN puts the magnetic metals Cr, Fe and Co too low in energy beside many of their compounds, so one that has been made can seem unstable, most of all where that element is among its competing phases.", "r²SCAN can give a metal moments that are too large, or that the real one lacks, and can choose the wrong order."], "caution": "Some of these results are doubtful; see the notes after them.", "values": {"anisotropy_constant_MJ_per_m3": -0.13, "anisotropy_energy_meV_per_magnetic_atom": -0.085, "easy_plane_at_right_angles_to": "c", "direction_is_clear_of_the_k_point_error": true, "field_that_turns_it_out_of_the_plane_T": 0.64, "spin_magnetisation_T": 0.5, "orbital_moments_μB": {"spins along c": {"Fe": 0.061, "Rh": 0.012}, "spins along a": {"Fe": 0.056, "Rh": 0.013}}}, "structure": {"cell": {"a": 4.222, "c": 5.976}, "sites": [["Fe", "1a", 0, 0, 0], ["Rh", "4i", 0, 0.5, 0.2545], ["Zn", "1b", 0, 0, 0.5], ["Zn", "1c", 0.5, 0.5, 0], ["Ge", "1d", 0.5, 0.5, 0.5]], "relaxed_in": "r²SCAN", "starting_structure": "a calculated one from the Open Quantum Materials Database"}, "ground_state": {"method": "r²SCAN", "program": "dft", "energy_above_hull_meV_per_atom": 2, "magnetic_order": "ferromagnetic"}, "notes_on_the_results": {"notes": ["Spin–orbit coupling is added to the collinear state by second variation. In r²SCAN the spin moments within atomic spheres are Fe 3.47, Rh 0.33 μB. The magnetic atoms are taken to be those of Fe.", "The spins lie in the plane at right angles to c. Along c they cost 0.085 meV per magnetic atom more, so K = −0.128 MJ/m³, to within about 0.010 from the k-points and how they are summed.", "In meV per magnetic atom, the energy along a less that along c is made of −0.081 from spin–orbit coupling in second variation with smearing, +0.010 from removing the smearing and −0.014 from the dipolar fields between the atoms (without a sample's shape). Half the change in each element's spin–orbit energy is Fe +0.146, Rh −0.202, Zn −0.007, Ge −0.006. That splits what two elements cause together equally between them, and would add up to the first part if second order were exact.", "Orbital moments are means over a site's atoms, projected on orthogonalised (Löwdin) atomic orbitals, in second variation, and positive where parallel to the atom's spin.", "As a magnet it has no easy axis, and so no magnetic hardness.", "The elements' parts nearly cancel, so second variation may be far off a self-consistent result.", "The dipolar part is summed over the spin density of the run without spin–orbit coupling. It leaves out each atom's field on itself, taking an atom to be all the points that lie nearest to it. With touching spheres as the atoms, it would be −0.015 meV per magnetic atom, in place of −0.014.", "In its projected form, r²SCAN sees the spin density only along the direction that is being tested, so a tilt of the spins away from that direction has no exchange field.", "The finest k-mesh has 15,309 points. The directions' energies are summed on it by tetrahedra, which have no smearing but converge more slowly with the k-mesh. The density, the spin and orbital moments and the elements' shares have a Gaussian smearing of 0.1 eV. The PAW data and the cutoff, of 561 eV, are the defaults of the DFT code."]}, "run_times": {"this_property": ["r²SCAN single point (8 atoms, 567 k-points, spin-polarised): 48 s on 4 vCPUs (Intel Xeon).", "NumPy and SciPy, dipolar sum over the spin density: 8 s on 4 vCPUs (Intel Xeon).", "r²SCAN single point with force-theorem magnetic anisotropy, continued from the converged state, 2 runs (8 atoms, 567 k-points, spin-polarised): 8.4 min (4,536-point k-mesh for the non-self-consistent bands) and 17 min (15,309-point k-mesh for the non-self-consistent bands) on 4 vCPUs (Intel Xeon).", "Together these used 1.8 vCPU-hours."]}}